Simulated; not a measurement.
{"formula": "MoPt", "space_group": "Pmma", "property": "relaxed structure and ground state", "method": {"name": "r²SCAN+rVV10", "program": "dft", "spin_orbit_shift_from": {"band gap": "r²SCAN+rVV10+SOC", "formation energy": "r²SCAN+rVV10+SOC"}, "in_general": "The crystal is relaxed with density functional theory in a plane-wave PAW code, using r²SCAN+rVV10, with spin. That is r²SCAN, a meta-GGA functional, with the nonlocal rVV10 term for dispersion forces. DFT starts from a learned potential's guess (PET-MAD or PET-OMat) where that lies near the starting structure, and from the starting structure too where the guess goes far. A few collinear magnetic orders are tried wherever a moment survives, and the relaxation keeps the starting symmetry unless such an order lowers it. All this is at 0 K, for perfectly ordered crystals, without zero-point energy, spin–orbit coupling or a Hubbard U."}, "values": {"volume_Å3_per_atom": 14.99, "density_g_per_cm3": 16.12, "formation_energy_eV_per_atom": -0.354, "cohesive_energy_eV_per_atom": 6.42, "band_gap_eV": 0.0, "formation_energy_with_spin_orbit_eV_per_atom": -0.35, "band_gap_with_spin_orbit_eV": 0.0, "magnetic_order": "none"}, "structure": {"cell": {"a": 4.465, "b": 2.721, "c": 4.937}, "sites": [["Mo", "2e", 0.25, 0, 0.1625], ["Pt", "2f", 0.25, 0.5, 0.663]], "relaxed_in": "r²SCAN+rVV10", "starting_structure": "a calculated one from the Materials Project", "before_relaxation": {"space_group": "Pmma", "cell": {"a": 4.477, "b": 2.734, "c": 4.958}, "sites": [["Mo", "2e", 0.25, 0, 0.1618], ["Pt", "2f", 0.25, 0.5, 0.6627]]}}, "notes_on_the_results": {"notes": ["Relaxed MoPt: space group Pmma, 4 atoms in the primitive cell, 14.99 Å³ per atom, 16.12 g/cm³", "Neighbours: Mo has 4 Mo (2 at 2.72 and 2 at 2.75 Å) and 8 Pt (4 at 2.75 and 4 at 2.82 Å) [anticuboctahedron]. Pt has 4 Pt (2 at 2.72 and 2 at 2.75 Å) and 8 Mo (4 at 2.75 and 4 at 2.82 Å) [anticuboctahedron].", "Formation energy: −0.354 eV per atom, from bcc Mo (space group Im-3m) and fcc Pt (space group Fm-3m).", "Magnetism: no moments. No lower state came from starting with parallel or opposed spins.", "Band gap (r²SCAN+rVV10): none, so it is a metal. The density of states at the Fermi level, averaged over about 0.1 eV, is 0.68 per eV per atom.", "In r²SCAN+rVV10 it is a metal with spin–orbit coupling and without it. The coupling raises the density of states at the Fermi level by 0.02 per eV per atom, to 0.70.", "In r²SCAN+rVV10 the coupling raises the formation energy by 0.004 eV per atom, to −0.350."]}, "run_times": {"this_calculation": ["r²SCAN+rVV10 single point, 12 runs: from 4 s (4 atoms, 144 k-points, spin-polarised) to 12 s (8 atoms, 256 k-points, spin-polarised, light settings) on 4 vCPUs (AMD EPYC), summing to 93 s.", "r²SCAN+rVV10 relaxation (4 atoms, 600 k-points, 6 steps): 7 s on 4 vCPUs (AMD EPYC).", "r²SCAN+rVV10 relaxation (4 atoms, 3,520 k-points, 5 steps): 13 s on 16 vCPUs (Intel Xeon).", "r²SCAN+rVV10 single point with band energies (4 atoms, 672 k-points, bands at 570 k-points): 4 s on 16 vCPUs (AMD EPYC).", "r²SCAN+rVV10 single point with density of states (4 atoms, 2,592 k-points): 8 s on 16 vCPUs (AMD EPYC).", "r²SCAN+rVV10+SOC single point with density of states (4 atoms, 2,592 k-points): 26 s on 16 vCPUs (AMD EPYC).", "Together these used 20 vCPU-minutes."]}}